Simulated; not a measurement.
{"fragment": "C2H5", "formula": "C2H5", "face": "W(110)", "about": "Part of a network of reactions for the thermal atomic layer deposition of W on itself. The slab was cut from the crystal at rev-vdW-DF2's lattice (a = 3.172 Å), and is 6.7 Å thick, with its lowest 50% of atoms held. In rev-vdW-DF2's tests of this slab with Cl, CO and an adatom, a finer k-mesh than the energies' moved an energy of adsorption by up to 0.04 eV (2.1%), a wider cell (where the site was the same) by 0.010 eV (0.5%), and more held layers by 0.02 eV (0.8%), where the percentages are of those energies' mean size.", "method": "Plane-wave PAW DFT. rev-vdW-DF2 made the structures and vibrations, from starts that learned potentials proposed, and r²SCAN+rVV10, optB88-vdW and RPBE are single points on those structures. optB88-vdW is close kin to rev-vdW-DF2, so their agreement shows little, and RPBE has no dispersion, so it binds large fragments too weakly. A star marks what is adsorbed. Each fragment is alone in its cell on a clean face, where a film that grows is crowded and rough. Energies are electronic, with no zero-point energy unless they say so. The slab is W64, with its lowest 32 atoms held, in a cell of 1.14 nm² by 25 Å, with a dipole correction. Its k-mesh is 3×3 for structures and 3×3 for energies, which are extrapolated from a Gaussian smearing of 0.2 eV. Each energy had a search for lower electronic states. rev-vdW-DF2's also tested for a magnet, and the other methods have spin only where it found one. Free molecules and solids were relaxed in rev-vdW-DF2 too, in cells and meshes of their own, and each method has one cutoff for them and the slab. Atoms count as bonded within 1.22 times the sum of their covalent radii plus 0.1 Å, and hollows of different stacking aren't told apart. Wavenumbers are with the slab held still, so by the reduced mass the stretch of a bond to one of its atoms is too low, by up to about half where that atom is much the lighter.", "search": "The learned potential PET-MAD relaxed 40 starts, which were made by docking it at random sites. It then tried 16 changes to the lowest. Another learned potential relaxed 96 more starts. DFT relaxed 5 of the proposed structures.", "known_errors": ["Against 9 binding energies of H, O and small molecules on Ru, Rh and Ir, derived from measurements, the mean absolute error was 0.33 eV (29% of the mean size) in rev-vdW-DF2, 0.49 (43%) in r²SCAN+rVV10, 0.33 (29%) in optB88-vdW and 0.29 (25%) in RPBE. In rev-vdW-DF2, all of them were too strong. RPBE's error is mostly that of NH₃ and two alkanes, which it binds too weakly or not at all. In rev-vdW-DF2, 7 differences between them of over 0.2 eV (0.61 on average) were 25% off, and 100% had the right sign. So rev-vdW-DF2 missed our pass mark (0.2 eV and 25%, with differences under 50% off and 85% right in sign). Trends between faces are barely tested. No measured case had a halogen, a precursor or a large ligand, or was on Mo or a compound.", "A random 75 early fragments were searched again, about three times as hard and from another seed. In rev-vdW-DF2 that found a state over 0.1 eV lower (3% of a mean formation energy) in 6 of them, by at most 0.8 eV. The larger ones among them had had about 50 to 65 starts on PET-MAD, where later ones have 112."], "first_starts_that_became_something_else_on_PET-MAD": {"CH2CH* + 2 H*": 1}, "formation_energy_eV": {"reaction": "2 CH4(g) → C2H5* + 1.5 H2(g)", "rev-vdW-DF2": 0.39, "r²SCAN+rVV10": 0.28, "optB88-vdW": 0.51, "RPBE": 1.29, "range": "1.01 eV, 164% of their mean size (0.23 eV without RPBE)", "signs": "agree"}, "in_rev-vdW-DF2": {"bonded": "C to 3 W; H to 1 W (×3); C to 1 W", "bonds_to_the_slab_Å": {"C1–W(s)": [2.27, 2.46, 2.46], "H2–W(s)": [2.15], "H3–W(s)": [2.15], "C4–W(s)": [2.54], "H5–W(s)": [2.07]}, "own_bonds_Å": {"C1–H2": 1.14, "C1–H3": 1.14, "C1–C4": 1.52, "C4–H5": 1.16, "C4–H6": 1.1, "C4–H7": 1.1}, "bader_charge_e": -0.5, "bader_charges_e": {"C1": -0.47, "H2": -0.02, "H3": -0.02, "C4": -0.04, "H5": -0.05, "H6": 0.05, "H7": 0.05}, "work_function_eV": {"clean": 5.02, "with_it": 4.41}, "d_band_centre_of_the_bonded_atoms_when_clean_eV": 0.0, "largest_move_of_a_slab_atom_Å": 0.08, "wavenumbers_cm-1": "133 166 256 259 294 417 641 934 947 1012 1129 1158 1286 1302 1381 1521 2306 2517 2518 2965 3038", "poses_and_their_eV_above_it_on_the_structures_mesh": [["C to 3 W; H to 1 W (×3); C to 1 W", 0.0], ["C to 3 W; H to 1 W (×3); C to 1 W", 0.04], ["C to 3 W; H to 1 W (×2)", 0.08]], "structure_Å": "C1 0.00 0.00 1.77; H2 -1.05 -0.35 2.06; H3 -0.02 1.10 2.06; C4 1.04 -0.73 2.61; H5 1.84 -1.30 2.01; H6 1.63 -0.04 3.22; H7 0.58 -1.53 3.22; W(s) 0.30 1.72 0.03; W(s) 1.23 -0.87 0.08; W(s) -1.52 -0.85 0.03"}, "run_times": ["a search for a fragment's poses with the learned potential PET-MAD (71 atoms): 154 s on 16 vCPUs (Intel Xeon).", "relaxations with a learned potential, and not DFT (71 atoms): 9 s on one shared H100.", "rev-vdW-DF2 relaxation of a slab, 6 runs (64 to 71 atoms): 78 to 2,331 s each on 16 vCPUs (AMD EPYC, Intel Xeon).", "rev-vdW-DF2 single point on a slab, with a search for lower electronic states, 3 runs (64 to 71 atoms): 122 to 322 s each on 16 vCPUs (AMD EPYC, Intel Xeon).", "r²SCAN+rVV10 single point on a slab, with a search for lower electronic states, 2 runs (64 to 71 atoms): 151 to 175 s each on 16 vCPUs (AMD EPYC).", "optB88-vdW single point on a slab, with a search for lower electronic states, 2 runs (64 to 71 atoms): 45 to 109 s each on 16 vCPUs (AMD EPYC, Intel Xeon).", "RPBE single point on a slab, with a search for lower electronic states, 2 runs (64 to 71 atoms): 29 to 47 s each on 16 vCPUs (AMD EPYC).", "rev-vdW-DF2 force constants of an adsorbate by finite differences in the DFT code, 2 runs (71 atoms): 584 to 710 s each on 16 vCPUs (AMD EPYC)."]}